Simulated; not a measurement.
{"formula": "Mn2IrO6", "space_group": "Pnnm", "property": "Mössbauer parameters", "of": {"nucleus": "193Ir"}, "method": {"name": "r²SCAN", "program": "dft", "known_error": "These runs use the DFT code's usual PAW data, as the ground state did."}, "notes": ["The hyperfine field rests on the calculated magnetic order, leaves out its orbital and dipolar parts, which can be as large, and isn't given as a value. It has hardly been tested at this nucleus, and may be several times off.", "Spin–orbit coupling is left out, which can move the gradients at and beside Ir. In our tests it moved some heavy elements' by next to nothing, and Bi's in Bi₂Se₃ by over half.", "The gradients are those of the magnetic state, whose order, uneven filling of the orbitals or slight distortion can give a site a gradient or an asymmetry that the structure's symmetry forbids.", "The gradient at Ir depends on how its open d shell is filled, which spin–orbit coupling, left out here, can change. In our tests on four salts of Fe with nearly degenerate d orbitals, the splittings were mostly 1.6 to 3 times too large.", "The remaining notes are on the crystal's structure and ground state.", "The magnetic orders were compared without spin–orbit coupling, which is strong on Ir, and can change which is lowest.", "r²SCAN+U can choose the wrong magnetic order, or give one to a crystal that really has none."], "caution": "The crystal's structure or ground state is in some doubt; see the notes after the results.", "structure": {"cell": {"a": 4.366, "b": 5.07, "c": 8.321}, "sites": [["Mn", "4e", 0, 0, 0.1806], ["Ir", "2c", 0, 0.5, 0], ["O", "4g", 0.2152, 0.1535, 0], ["O", "8h", 0.2367, 0.6783, 0.1674]], "relaxed_in": "r²SCAN+U (U = 1.7 eV on Mn)", "starting_structure": "a calculated one from the Alexandria database"}, "values": {"sites": {"Ir": {"isomer_shift_mm_per_s": -0.5, "quadrupole_splitting_mm_per_s": -3.84, "Vzz_1e21_V_per_m2": -24.7, "asymmetry": 0.22, "Vzz_axis": "towards a neighbouring O", "contact_hyperfine_field_T": null}}}, "ground_state": {"method": "r²SCAN+U", "program": "dft", "energy_above_hull_meV_per_atom": 74, "magnetic_order": "ferrimagnetic"}, "notes_on_the_results": {"notes": ["The parameters are for atoms at rest. Velocities are for the γ ray of 73 keV. They are calculated without the U, on the structure and in the magnetic order that r²SCAN+U gave. The splitting has the sign of eQVzz, for the ground level's tabulated quadrupole moment Q of +751 mb (Stone, IAEA, INDC(NDS)-0833, 2021).", "At Ir the calculation gives a contact hyperfine field of +73.8 T, counted as positive along the crystal's net spin moment.", "By Löwdin's projections in the DFT code, Ir's d orbitals hold 6.94 electrons, and dxy + dx²−y² − (dxz + dyz)/2 − dz² is −0.33, with z along the axis of Vzz. These counts move charge from anions to cations, so they compare only between sites with like neighbours, and to about 0.03 electron. A positive imbalance makes Vzz more positive, but uneven p orbitals, which aren't counted, often outweigh it.", "The isomer shift is against Ir metal, from the density at the nucleus by a straight line that is fitted to the measured shifts of 7 sites. So few sites make the known error itself unsure, and five of them are complex ions, which we calculated in salts of our own choice.", "The remaining notes are on the crystal's structure and ground state.", "The gap depends on the magnetic order: on the k-points of the final runs in r²SCAN+U, an order with opposed spins at +10.8 meV per Mn or Ir atom has a gap of about 0.5 eV, where the given order has none.", "The electrons with a U may settle in several states, and this is the lowest that a search found in this cell.", "The crystal comes out as a metal with its U, which suits insulators: a U favours moments, and an order of charges or orbitals that would open a gap can be missed.", "We don't give the band gap with spin–orbit coupling, which is in doubt."]}, "run_times": {"this_property": ["r²SCAN single point with electric field gradients (18 atoms, 1,056 k-points, spin-polarised): 56 s on 16 vCPUs (Intel Xeon).", "r²SCAN single point with electric field gradients on a coarser k-mesh as a check (18 atoms, 448 k-points, spin-polarised): 2.5 min on 4 vCPUs (Intel Xeon).", "r²SCAN single point (18 atoms, 48 k-points, spin-polarised): 44 s on 4 vCPUs (Intel Xeon).", "r²SCAN single point, 2 runs (18 atoms, 216 k-points, spin-polarised): 12 to 32 s each on 16 vCPUs.", "Together these used 40 vCPU-minutes."]}}